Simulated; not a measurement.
{"material": "amorphous SiO₂/largely crystalline HfO₂ with an oxide layer of 50% Ga and 50% Sc", "family": "dipole layers between amorphous silica and largely crystalline hafnia", "design": {"dopant": "Ga", "codopant": "Sc", "share": 50}, "added_cations_1e14_per_cm2": {"Ga": 3.63, "Sc": 3.63}, "method": "Learned potentials made this structure. NEP89 quenched the two films, and PET-MAD relaxed them, and then, with every mass set to 25 u, melted the middle of the stack at 5000 K, held it at 3200 K for 4.5 ps, cooled it to 1400 K in 9 ps and then to 100 K, and relaxed it. r²SCAN at 500 eV (PAW, Γ point, dipole correction) then relaxed it for up to 12 steps, towards 0.12 eV/Å. Atoms tagged 0 stayed where the potentials put them, and those tagged 2 moved as one body. The undoped stacks' and crystalline oxides' values were calculated beforehand in the DFT code, with the same PAW files. A threshold shift is the vacuum step of a blank, which is the same stack with a layer of HfO₂, less this stack's.", "check_against_measurements": "This method missed its check: for six elements, differences between mean shifts were 0.32 V off, where 0.25 was allowed and predicting no change gives 0.44. That supports a large change's direction, and not its size. The other quantities are unchecked. No measured shift was compared for Ga. Measured with Sc alone, in other stacks: −0.05 V for a whole film of its oxide, with fixed charge taken out (Adachi et al., ECS Transactions 11(4), 157, 2007).", "limits": "There is no silicon channel, gate metal or fixed charge, and the layer was put at the interface by hand. The potentials have no explicit long-range electrostatics. PET-MAD's energies favour large dipoles more than r²SCAN's do, so it probably exaggerates differences between layers. The slab's free faces can set its gap. The melt's height is fixed by an assumed volume for each oxide, which the added thickness mostly repeats.", "note": "This is one small glass. Its step scatters from glass to glass by 0.6 to 1.2 V, depending on the layer, so only the mean of many is a prediction. A state's shares are as the DFT code divides it among the atoms, and another division would give other shares.", "zero_of_the_shifts": "The blank only adds HfO₂ to HfO₂, which should shift nothing, yet its vacuum step lies 0.26 ± 0.05 V from that of the stack with no layer, for an unknown cause. So the zero of these shifts is unsure by about that much, and those from the blank were mostly more negative than the measured ones. This layer's mean shift is negative from the blank and positive from the stack with no layer, so the calculation doesn't show which way it moves a threshold.", "threshold_shift_of_all_cells_V": {"mean": -0.052, "standard_error": 0.061, "cells": 126, "mean_from_the_stack_with_no_layer": 0.207}, "r2SCAN": {"vacuum_step_hafnia_less_silica_eV": -1.56, "slab_gap_eV": 4.275, "highest_filled_state_shares": {"O": 0.95, "Si": 0.01, "Hf": 0.03, "Ga": 0.0, "Sc": 0.01}, "lowest_empty_state_shares": {"O": 0.54, "Si": 0.03, "Hf": 0.24, "Ga": 0.16, "Sc": 0.04}, "threshold_shift_V": -0.269, "largest_force_left_eV_per_angstrom": 0.1, "dopants": {"Ga": {"effective_coordination_number": 3.89, "oxygen_bond_angstrom": 1.849, "share_of_its_oxygens_on_Si": 0.29, "share_of_its_oxygens_on_Hf": 0.64}, "Sc": {"effective_coordination_number": 4.45, "oxygen_bond_angstrom": 2.046, "share_of_its_oxygens_on_Si": 0.39, "share_of_its_oxygens_on_Hf": 0.67}}, "Si_O_Si_bridges": 42, "oxygens_on_one_Si": 12, "O_O_bonds": 0}, "structure_from_the_learned_potentials": {"cell_angstrom": [10.5, 10.5, 28.0], "elements": "O O Si O O Si O O O O Si Si O Si O O Si Si Si O Si O O O Si Si O O O O Si Si O O O O Si O O O O O Si O Si Si O Si O O O O Si O O O O O O O O Si O Si Si Si O O Si O O O O O Hf O O O O O O Hf Hf Hf Hf O Hf Hf O O O O O O O Hf O Hf O O O O O O Hf O Hf Hf O O Hf O Hf O O O O O Hf Hf Hf O O Hf O O O Hf O O O Hf Hf O O Hf O O O O Hf Hf O O O O Ga Sc Sc O Sc Ga O O O O O Ga O Ga O O Sc O", "tags": "10011100110111100111001010010100011010000001010000110001011001111111010121122121211112211111222221211221122211222122111111112222111221221211222211111111111111111111", "positions_angstrom": [[10.383, 5.475, 10.884], [4.109, 6.675, 7.145], [1.584, 4.051, 7.668], [6.91, 9.222, 12.175], [7.557, 5.363, 10.721], [1.677, 2.716, 10.272], [2.352, 7.379, 5.392], [8.678, 5.124, 7.285], [2.169, 3.164, 11.709], [8.886, 3.656, 9.399], [1.629, 8.667, 6.112], [9.03, 4.562, 10.753], [0.337, 7.441, 12.484], [1.734, 8.769, 9.325], [8.917, 9.182, 14.486], [1.655, 8.47, 7.739], [7.398, 9.168, 8.201], [1.084, 6.533, 11.395], [7.688, 10.237, 11.205], [4.841, 1.887, 12.595], [3.836, 0.393, 5.97], [2.869, 3.189, 7.2], [6.94, 9.252, 18.403], [0.127, 3.354, 7.504], [4.157, 5.972, 12.323], [7.943, 5.652, 5.921], [7.91, 9.407, 5.101], [0.6, 9.778, 9.916], [6.96, 10.434, 7.281], [1.578, 7.357, 10.079], [5.672, 6.67, 7.565], [6.789, 10.482, 5.66], [5.194, 10.15, 5.42], [3.172, 9.516, 9.532], [4.576, 7.751, 17.483], [5.534, 3.272, 6.326], [1.173, 0.488, 14.029], [0.074, 8.82, 5.624], [6.182, 8.06, 8.26], [6.534, 6.389, 6.234], [7.602, 4.289, 5.049], [2.514, 9.981, 5.718], [3.943, 3.288, 5.971], [4.997, 0.82, 10.047], [9.007, 8.393, 5.827], [2.582, 8.712, 15.485], [3.984, 0.674, 7.575], [2.973, 6.073, 6.139], [8.116, 2.613, 6.952], [3.692, 1.853, 5.216], [2.63, 1.622, 9.566], [1.685, 4.032, 9.304], [9.042, 3.619, 7.8], [3.614, 4.779, 5.317], [7.008, 1.477, 5.016], [4.913, 5.77, 10.893], [8.846, 6.849, 5.274], [0.29, 1.845, 10.439], [7.087, 1.311, 11.337], [8.65, 8.45, 7.425], [5.913, 5.393, 8.533], [3.684, 0.508, 9.15], [9.212, 0.031, 11.613], [0.205, 0.35, 11.071], [5.535, 1.894, 11.122], [6.065, 4.956, 10.115], [9.078, 3.549, 12.006], [5.776, 3.365, 10.438], [7.038, 2.917, 5.786], [7.688, 9.699, 9.682], [1.665, 5.462, 6.89], [2.131, 8.812, 17.046], [0.446, 6.038, 22.978], [5.045, 2.594, 15.49], [2.497, 4.275, 18.824], [8.086, 7.78, 20.969], [5.366, 0.784, 21.164], [9.026, 0.748, 17.2], [8.131, 2.528, 22.923], [4.106, 9.65, 19.248], [0.441, 2.539, 22.983], [1.487, 5.507, 15.956], [2.876, 7.879, 18.789], [8.161, 5.304, 15.363], [5.204, 5.788, 17.637], [0.439, 9.541, 22.984], [6.838, 4.279, 22.551], [8.393, 7.759, 18.724], [9.28, 5.973, 19.362], [1.926, 6.219, 18.025], [7.146, 6.288, 18.044], [6.14, 3.972, 18.282], [8.086, 4.277, 20.965], [8.13, 9.525, 22.929], [5.365, 4.284, 21.161], [1.588, 7.79, 22.555], [0.116, 0.786, 21.167], [2.592, 0.791, 18.859], [2.836, 7.796, 20.968], [3.791, 4.311, 17.25], [6.209, 1.233, 18.124], [8.086, 0.776, 20.971], [5.365, 7.787, 21.163], [8.997, 2.532, 19.211], [5.198, 9.789, 17.349], [0.114, 7.789, 21.168], [4.25, 2.535, 21.45], [6.837, 7.78, 22.554], [7.314, 1.311, 13.945], [1.315, 2.534, 19.227], [1.586, 0.789, 22.558], [8.135, 6.024, 22.924], [9.502, 2.534, 21.452], [3.89, 0.898, 17.258], [5.689, 2.532, 22.978], [2.882, 9.541, 22.928], [2.055, 4.231, 14.686], [8.766, 4.027, 16.935], [8.016, 4.438, 18.772], [8.416, 0.314, 15.243], [10.449, 2.431, 17.702], [6.384, 10.338, 15.764], [6.094, 5.484, 15.763], [7.856, 0.565, 18.871], [2.837, 4.287, 20.965], [2.887, 6.039, 22.919], [2.884, 2.542, 22.927], [9.504, 6.033, 21.452], [10.123, 5.921, 15.266], [7.977, 6.806, 13.96], [4.046, 5.981, 19.366], [9.5, 9.536, 21.455], [6.835, 0.779, 22.555], [9.325, 9.578, 19.354], [5.693, 6.033, 22.975], [4.254, 6.036, 21.446], [1.025, 4.014, 17.282], [0.116, 4.284, 21.167], [1.55, 9.474, 19.28], [1.11, 0.855, 17.39], [1.591, 4.287, 22.553], [4.249, 9.536, 21.453], [5.688, 9.532, 22.982], [2.836, 0.793, 20.971], [2.599, 1.24, 14.278], [2.324, 7.159, 15.101], [6.693, 7.681, 13.069], [0.26, 9.552, 17.758], [2.957, 3.074, 13.425], [7.396, 3.965, 14.097], [10.165, 7.748, 14.241], [7.927, 2.57, 12.877], [10.299, 1.134, 14.634], [4.952, 7.211, 13.024], [1.106, 0.246, 12.409], [4.455, 4.627, 13.262], [1.306, 9.443, 14.682], [5.576, 4.118, 14.637], [9.559, 8.044, 17.2], [4.943, 2.566, 17.599], [3.872, 2.586, 19.263], [2.544, 6.05, 12.058], [4.943, 0.793, 14.556], [4.008, 9.462, 15.309]]}, "structure_after_r2SCAN": {"cell_angstrom": [10.5, 10.5, 28.0], "elements": "O O Si O O Si O O O O Si Si O Si O O Si Si Si O Si O O O Si Si O O O O Si Si O O O O Si O O O O O Si O Si Si O Si O O O O Si O O O O O O O O Si O Si Si Si O O Si O O O O O Hf O O O O O O Hf Hf Hf Hf O Hf Hf O O O O O O O Hf O Hf O O O O O O Hf O Hf Hf O O Hf O Hf O O O O O Hf Hf Hf O O Hf O O O Hf O O O Hf Hf O O Hf O O O O Hf Hf O O O O Ga Sc Sc O Sc Ga O O O O O Ga O Ga O O Sc O", "tags": "10011100110111100111001010010100011010000001010000110001011001111111010121122121211112211111222221211221122211222122111111112222111221221211222211111111111111111111", "positions_angstrom": [[10.371, 5.597, 10.751], [4.109, 6.675, 7.145], [1.584, 4.051, 7.668], [6.798, 9.388, 12.141], [7.557, 5.399, 10.716], [1.63, 2.737, 10.228], [2.352, 7.379, 5.392], [8.678, 5.124, 7.285], [2.007, 3.202, 11.684], [8.867, 3.684, 9.39], [1.629, 8.667, 6.112], [9.05, 4.65, 10.693], [0.312, 7.486, 12.442], [1.738, 8.818, 9.306], [8.904, 9.413, 14.136], [1.655, 8.47, 7.739], [7.398, 9.168, 8.201], [1.069, 6.599, 11.347], [7.659, 10.335, 11.163], [4.81, 1.919, 12.529], [3.836, 0.393, 5.97], [2.869, 3.189, 7.2], [6.994, 9.314, 18.138], [0.127, 3.354, 7.504], [4.127, 6.058, 12.241], [7.943, 5.652, 5.921], [7.91, 9.407, 5.101], [0.568, 9.802, 9.846], [6.96, 10.434, 7.281], [1.618, 7.423, 10.068], [5.672, 6.67, 7.565], [6.789, 10.482, 5.66], [5.194, 10.15, 5.42], [3.162, 9.574, 9.546], [4.651, 7.828, 17.246], [5.534, 3.272, 6.326], [1.148, 0.603, 13.908], [0.074, 8.82, 5.624], [6.182, 8.06, 8.26], [6.534, 6.389, 6.234], [7.602, 4.289, 5.049], [2.514, 9.981, 5.718], [3.943, 3.288, 5.971], [5.026, 0.872, 10.004], [9.007, 8.393, 5.827], [2.572, 8.783, 15.233], [3.984, 0.674, 7.575], [2.973, 6.073, 6.139], [8.116, 2.613, 6.952], [3.692, 1.853, 5.216], [2.66, 1.679, 9.585], [1.686, 4.069, 9.29], [9.042, 3.619, 7.8], [3.614, 4.779, 5.317], [7.008, 1.477, 5.016], [4.922, 5.899, 10.832], [8.846, 6.849, 5.274], [0.247, 1.86, 10.293], [7.11, 1.412, 11.253], [8.65, 8.45, 7.425], [5.913, 5.393, 8.533], [3.692, 0.552, 9.151], [9.195, 0.078, 11.548], [0.17, 0.39, 10.977], [5.554, 1.95, 11.081], [6.062, 5.017, 10.114], [9.237, 3.664, 11.955], [5.741, 3.447, 10.457], [7.038, 2.917, 5.786], [7.681, 9.709, 9.674], [1.665, 5.462, 6.89], [2.223, 8.9, 16.818], [0.482, 6.13, 22.697], [5.077, 2.696, 15.333], [2.529, 4.376, 18.562], [8.122, 7.871, 20.688], [5.402, 0.876, 20.883], [9.104, 0.802, 16.984], [8.167, 2.619, 22.642], [4.159, 9.747, 18.988], [0.477, 2.63, 22.702], [1.416, 5.631, 15.749], [2.922, 7.96, 18.536], [8.071, 5.527, 15.366], [5.249, 5.864, 17.34], [0.475, 9.633, 22.703], [6.874, 4.371, 22.27], [8.468, 7.855, 18.36], [9.26, 6.079, 19.071], [1.913, 6.337, 17.826], [7.385, 6.324, 17.373], [6.2, 4.128, 18.062], [8.122, 4.368, 20.684], [8.166, 9.616, 22.648], [5.401, 4.376, 20.88], [1.624, 7.881, 22.274], [0.152, 0.878, 20.886], [2.653, 0.879, 18.569], [2.872, 7.887, 20.687], [3.813, 4.445, 16.997], [6.302, 1.363, 17.876], [8.122, 0.868, 20.69], [5.401, 7.879, 20.882], [9.064, 2.608, 18.958], [5.25, 9.825, 17.105], [0.15, 7.88, 20.887], [4.286, 2.626, 21.169], [6.873, 7.871, 22.272], [7.352, 1.544, 13.841], [1.377, 2.596, 18.95], [1.622, 0.881, 22.277], [8.171, 6.115, 22.643], [9.538, 2.625, 21.171], [3.976, 0.946, 16.948], [5.725, 2.624, 22.697], [2.918, 9.632, 22.647], [1.941, 4.314, 14.52], [8.826, 3.99, 16.69], [8.103, 4.474, 18.495], [8.392, 0.443, 15.048], [10.504, 2.514, 17.412], [6.385, 10.376, 15.519], [5.91, 5.613, 15.459], [7.914, 0.634, 18.616], [2.873, 4.379, 20.684], [2.923, 6.131, 22.638], [2.92, 2.634, 22.645], [9.54, 6.125, 21.17], [10.04, 6.029, 15.146], [7.895, 7.045, 13.993], [4.087, 6.085, 19.094], [9.536, 9.628, 21.174], [6.871, 0.871, 22.274], [9.385, 9.622, 19.062], [5.729, 6.124, 22.694], [4.29, 6.128, 21.165], [1.034, 4.146, 17.094], [0.152, 4.376, 20.886], [1.591, 9.594, 19.013], [1.206, 0.958, 17.086], [1.627, 4.378, 22.272], [4.285, 9.628, 21.172], [5.724, 9.624, 22.7], [2.872, 0.885, 20.69], [2.591, 1.327, 14.169], [2.283, 7.243, 14.87], [6.587, 7.877, 13.08], [0.34, 9.684, 17.457], [2.916, 3.179, 13.318], [7.415, 4.192, 13.96], [10.033, 7.875, 14.146], [8.034, 2.798, 12.846], [10.31, 1.311, 14.515], [4.893, 7.281, 12.992], [1.103, 0.332, 12.297], [4.415, 4.664, 13.094], [1.25, 9.563, 14.568], [5.599, 4.17, 14.398], [9.603, 8.213, 16.821], [5.01, 2.652, 17.332], [3.938, 2.676, 18.963], [2.518, 6.086, 11.998], [4.797, 0.872, 14.434], [4.0, 9.498, 15.003]]}, "run_times": ["melt and quench of 2 cells with the learned potential PET-MAD, 64 runs (164 atoms): 2,582 to 6,351 s each on 4 vCPUs (AMD EPYC, Intel Xeon).", "r²SCAN relaxation, 127 runs (164 atoms): 113 to 1,102 s each on 16 vCPUs (AMD EPYC, Intel Xeon).", "HSE06 single point, 4 runs (164 atoms): 692 to 893 s each on 16 vCPUs (AMD EPYC, Intel Xeon)."]}